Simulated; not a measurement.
{"series": "Core levels of the products of the adsorption of the compounds M(NMe2)4 on Si(100)-(2×1), with one F on each dimer atom", "what_changes": "the central atom M", "about": "These values are gathered from the members' own records, and the series may have further members that aren't given here. A pair of members is compared in the methods that have both. The methods disagree on it if two put it in opposite orders, each by more than any stated margin, and it's otherwise too close to tell if one is within that margin. Signs are counted likewise. A percentage is null where the mean size is within the margin. Agreement between methods doesn't show that they're right.", "quantities": [{"quantity": "shift of the named atom's line from the free molecule's, in eV", "methods_and_checks": ["Plane-wave PAW DFT in VASP 6.6.1, as the difference of total energies with and without a core hole, corrected on a surface for the hole's periodic images. Each functional takes the same structure, which r²SCAN+rVV10 in our DFT code relaxed, mostly from a learned potential's proposal. Each element's binding energies are tied to one measured line, so the functionals' agreement on their size shows little, and it's their changes between members that test them. The runs have a frozen core, and on our test molecules r²SCAN's 2p shifts of Al, Si, P and S were on average 6 to 7% larger than all-electron PySCF's, by up to 0.6 eV, and some metals' were off by as large a share or more. A small shift whose initial- and final-state parts nearly cancel can be off by a larger one. A member with unlike atoms of an element gives the sort that its note names. Unless the quantity names an element, that atom can be of another element from one member to the next, as the one that binds comes first. Outside metals each face has its own zero, its vacuum level, so a change of binding energy between faces includes that of their potentials, and spectra wouldn't show it as it stands. Members can differ in their site and coverage, and their own records have the known errors."], "members": [{"member": "Ti(NMe2)4", "note": "2p3/2 of Ti in C6H18N3Ti, bonded to 3 N, and to F of the surface; counted from free Ti(NMe2)4's Ti bonded to 4 N; its sort is unchecked against measurements", "r²SCAN": 1.2, "HSE06": 1.19, "PBEsol": 1.15}, {"member": "Zr(NMe2)4", "note": "3d5/2 of Zr in C8H24N4Zr, bonded to 4 N, and to 2 F of the surface; counted from free Zr(NMe2)4's Zr bonded to 4 N; its sort is unchecked against measurements", "r²SCAN": 1.5, "HSE06": 1.53, "PBEsol": 1.44}, {"member": "Sn(NMe2)4", "note": "3d5/2 of Sn in C6H18N3Sn, bonded to 3 N, and to F of the surface; counted from free Sn(NMe2)4's Sn bonded to 4 N; its sort is unchecked against measurements", "r²SCAN": 1.09, "HSE06": 1.11, "PBEsol": 1.0}], "agreement": {"margin": 0.1, "all methods": {"on_each_member's_sign": {"agree": 3, "disagree": 0}, "on_each_pair's_order": {"agree": 2, "disagree": 0, "too_close_to_tell": 1}}, "HSE06 against r²SCAN": {"on_each_member's_sign": {"agree": 3, "disagree": 0}, "on_each_pair's_order": {"agree": 2, "disagree": 0, "too_close_to_tell": 1}, "mean_difference": 0.0133, "mean_absolute_difference_as_percent_of_the_mean_size": 1.6, "mean_absolute_difference_in_changes_between_members_as_percent_of_their_mean_size": 9.8}, "PBEsol against r²SCAN": {"on_each_member's_sign": {"agree": 3, "disagree": 0}, "on_each_pair's_order": {"agree": 3, "disagree": 0}, "mean_difference": -0.0667, "mean_absolute_difference_as_percent_of_the_mean_size": 5.3, "mean_absolute_difference_in_changes_between_members_as_percent_of_their_mean_size": 9.8}}}, {"quantity": "N 1s binding energy from the clean face's vacuum level, in eV", "methods_and_checks": ["Plane-wave PAW DFT in VASP 6.6.1, as the difference of total energies with and without a core hole, corrected on a surface for the hole's periodic images. Each functional takes the same structure, which r²SCAN+rVV10 in our DFT code relaxed, mostly from a learned potential's proposal. Each element's binding energies are tied to one measured line, so the functionals' agreement on their size shows little, and it's their changes between members that test them. The runs have a frozen core, and on our test molecules r²SCAN's 2p shifts of Al, Si, P and S were on average 6 to 7% larger than all-electron PySCF's, by up to 0.6 eV, and some metals' were off by as large a share or more. A small shift whose initial- and final-state parts nearly cancel can be off by a larger one. A member with unlike atoms of an element gives the sort that its note names. Unless the quantity names an element, that atom can be of another element from one member to the next, as the one that binds comes first. Outside metals each face has its own zero, its vacuum level, so a change of binding energy between faces includes that of their potentials, and spectra wouldn't show it as it stands. Members can differ in their site and coverage, and their own records have the known errors."], "members": [{"member": "Ti(NMe2)4", "note": "1s of N in C2H6N, bonded to 2 C, and to Si of the surface; its sort is unchecked against measurements", "r²SCAN": 404.21, "HSE06": 404.27, "PBEsol": 404.3}, {"member": "Zr(NMe2)4", "note": "1s of N in C8H24N4Zr, bonded to 2 C and Zr, and to Si of the surface; its sort is unchecked against measurements", "r²SCAN": 404.45, "HSE06": 404.54, "PBEsol": 404.53}, {"member": "Sn(NMe2)4", "note": "1s of N in C2H6N, bonded to 2 C, and to Si of the surface; its sort is unchecked against measurements", "r²SCAN": 404.02, "HSE06": 404.07, "PBEsol": 404.12}], "agreement": {"margin": 0.1, "all methods": {"on_each_member's_sign": {"agree": 3, "disagree": 0}, "on_each_pair's_order": {"agree": 3, "disagree": 0}}, "HSE06 against r²SCAN": {"on_each_member's_sign": {"agree": 3, "disagree": 0}, "on_each_pair's_order": {"agree": 3, "disagree": 0}, "mean_difference": 0.0667, "mean_absolute_difference_as_percent_of_the_mean_size": 0.0, "mean_absolute_difference_in_changes_between_members_as_percent_of_their_mean_size": 9.3}, "PBEsol against r²SCAN": {"on_each_member's_sign": {"agree": 3, "disagree": 0}, "on_each_pair's_order": {"agree": 3, "disagree": 0}, "mean_difference": 0.09, "mean_absolute_difference_as_percent_of_the_mean_size": 0.0, "mean_absolute_difference_in_changes_between_members_as_percent_of_their_mean_size": 4.7}}}, {"quantity": "C 1s binding energy from the clean face's vacuum level, in eV", "methods_and_checks": ["Plane-wave PAW DFT in VASP 6.6.1, as the difference of total energies with and without a core hole, corrected on a surface for the hole's periodic images. Each functional takes the same structure, which r²SCAN+rVV10 in our DFT code relaxed, mostly from a learned potential's proposal. Each element's binding energies are tied to one measured line, so the functionals' agreement on their size shows little, and it's their changes between members that test them. The runs have a frozen core, and on our test molecules r²SCAN's 2p shifts of Al, Si, P and S were on average 6 to 7% larger than all-electron PySCF's, by up to 0.6 eV, and some metals' were off by as large a share or more. A small shift whose initial- and final-state parts nearly cancel can be off by a larger one. A member with unlike atoms of an element gives the sort that its note names. Unless the quantity names an element, that atom can be of another element from one member to the next, as the one that binds comes first. Outside metals each face has its own zero, its vacuum level, so a change of binding energy between faces includes that of their potentials, and spectra wouldn't show it as it stands. Members can differ in their site and coverage, and their own records have the known errors."], "members": [{"member": "Ti(NMe2)4", "note": "1s of C in C2H6N, bonded to 3 H and N; its sort is unchecked against measurements", "r²SCAN": 291.19, "HSE06": 291.22, "PBEsol": 291.11}, {"member": "Zr(NMe2)4", "note": "1s of C in C8H24N4Zr, bonded to 3 H and N; its sort is unchecked against measurements", "r²SCAN": 291.01, "HSE06": 291.03, "PBEsol": 290.94}, {"member": "Sn(NMe2)4", "note": "1s of C in C2H6N, bonded to 3 H and N; its sort is unchecked against measurements", "r²SCAN": 291.14, "HSE06": 291.16, "PBEsol": 291.07}], "agreement": {"margin": 0.1, "all methods": {"on_each_member's_sign": {"agree": 3, "disagree": 0}, "on_each_pair's_order": {"agree": 2, "disagree": 0, "too_close_to_tell": 1}}, "HSE06 against r²SCAN": {"on_each_member's_sign": {"agree": 3, "disagree": 0}, "on_each_pair's_order": {"agree": 2, "disagree": 0, "too_close_to_tell": 1}, "mean_difference": 0.0233, "mean_absolute_difference_as_percent_of_the_mean_size": 0.0, "mean_absolute_difference_in_changes_between_members_as_percent_of_their_mean_size": 5.6}, "PBEsol against r²SCAN": {"on_each_member's_sign": {"agree": 3, "disagree": 0}, "on_each_pair's_order": {"agree": 2, "disagree": 0, "too_close_to_tell": 1}, "mean_difference": -0.0733, "mean_absolute_difference_as_percent_of_the_mean_size": 0.0, "mean_absolute_difference_in_changes_between_members_as_percent_of_their_mean_size": 5.6}}}, {"quantity": "shift from the substrate's own line, of a surface atom that the species has changed, in eV", "methods_and_checks": ["Plane-wave PAW DFT in VASP 6.6.1, as the difference of total energies with and without a core hole, corrected on a surface for the hole's periodic images. Each functional takes the same structure, which r²SCAN+rVV10 in our DFT code relaxed, mostly from a learned potential's proposal. Each element's binding energies are tied to one measured line, so the functionals' agreement on their size shows little, and it's their changes between members that test them. The runs have a frozen core, and on our test molecules r²SCAN's 2p shifts of Al, Si, P and S were on average 6 to 7% larger than all-electron PySCF's, by up to 0.6 eV, and some metals' were off by as large a share or more. A small shift whose initial- and final-state parts nearly cancel can be off by a larger one. A member with unlike atoms of an element gives the sort that its note names. Unless the quantity names an element, that atom can be of another element from one member to the next, as the one that binds comes first. Outside metals each face has its own zero, its vacuum level, so a change of binding energy between faces includes that of their potentials, and spectra wouldn't show it as it stands. Members can differ in their site and coverage, and their own records have the known errors."], "members": [{"member": "Ti(NMe2)4", "note": "2p3/2 of surface Si bonded to 3 Si, and to N of the species; its sort is unchecked against measurements", "r²SCAN": 0.54, "HSE06": 0.55, "PBEsol": 0.47}, {"member": "Zr(NMe2)4", "note": "2p3/2 of surface Si bonded to 3 Si, and to N of the species; its sort is unchecked against measurements", "r²SCAN": 0.56, "HSE06": 0.57, "PBEsol": 0.49}, {"member": "Sn(NMe2)4", "note": "2p3/2 of surface Si bonded to 3 Si, and to N of the species; its sort is unchecked against measurements", "r²SCAN": 0.43, "HSE06": 0.44, "PBEsol": 0.36}], "agreement": {"margin": 0.1, "all methods": {"on_each_member's_sign": {"agree": 3, "disagree": 0}, "on_each_pair's_order": {"agree": 2, "disagree": 0, "too_close_to_tell": 1}}, "HSE06 against r²SCAN": {"on_each_member's_sign": {"agree": 3, "disagree": 0}, "on_each_pair's_order": {"agree": 2, "disagree": 0, "too_close_to_tell": 1}, "mean_difference": 0.01, "mean_absolute_difference_as_percent_of_the_mean_size": 2.0, "mean_absolute_difference_in_changes_between_members_as_percent_of_their_mean_size": null}, "PBEsol against r²SCAN": {"on_each_member's_sign": {"agree": 3, "disagree": 0}, "on_each_pair's_order": {"agree": 2, "disagree": 0, "too_close_to_tell": 1}, "mean_difference": -0.07, "mean_absolute_difference_as_percent_of_the_mean_size": 13.7, "mean_absolute_difference_in_changes_between_members_as_percent_of_their_mean_size": null}}}]}